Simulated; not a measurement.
{"series": "A molecule breaks one of a surface atom's bonds (the etchant: HF; the proton's relay: none; the surface: amorphous SiO₂ with 4.1 OH per nm²; the site: 2; the bond: to *O (a back bond); the atom's bonds to the solid: 2)", "what_changes": "the atom's end groups", "about": "These values are gathered from the members' own records, and the series may have further members that aren't given here. A pair of members is compared in the methods that have both. The methods disagree on it if two put it in opposite orders, each by more than any stated margin, and it's otherwise too close to tell if one is within that margin. Signs are counted likewise. A percentage is null where the mean size is within the margin. Agreement between methods doesn't show that they're right.", "quantities": [{"quantity": "the barrier from the lowest earlier minimum on the surface to the saddle, in eV", "methods_and_checks": ["Plane-wave PAW DFT on slabs in the DFT code, with no zero-point terms. A learned potential proposed the structures, r²SCAN+rVV10 converged them, and any other method is a single point on those. Where 17 saddles from the same search were set against experiments, mostly for small molecules on silicon and metals, r²SCAN+rVV10's energy from the gas was off by 0.38 eV on average (70% of their mean size), and too low in 16. Against seven measured activation energies of eliminations from silanes, halodisilanes and germanes in the gas, r²SCAN+rVV10 with zero-point terms was off by 0.18 eV on average (8%), and missed our mark on the changes between like reactions (0.28 eV off, or about 100% of their mean size). On those molecules ωB97M-V (7%) and CCSD(T) (5%) met our marks. The highest step of one atom's removal didn't predict the measured activation energies of eight whole etches of Si and SiO₂, and missed our mark. Three of those, all by halogens or their atoms, had a stage for which no path to a stable product was found, and the other five were off by 0.8 eV on average (about 80%). RPBE has no dispersion term, so can put a state that dispersion binds, as it does a large adsorbed molecule, far too high. The methods' agreement is therefore also counted without it. A value “on a cluster” is a hybrid's on the slab, corrected to the named method on a cluster that is cut from it, and so isn't independent of that hybrid's."], "members": [{"member": "(OH)₂", "note": "Its own record lists a doubt.", "r²SCAN+rVV10": 1.13, "CCSD(T) on a cluster": 1.26, "HSE06-D3(BJ)": 1.31, "rev-vdW-DF2": 1.19, "RPBE": 1.44, "ωB97M-V": 1.15}, {"member": "F(OH)", "note": "Its own record lists a doubt.", "r²SCAN+rVV10": 1.1, "CCSD(T) on a cluster": 1.27, "HSE06-D3(BJ)": 1.19, "rev-vdW-DF2": 1.09, "RPBE": 1.18, "ωB97M-V": 1.16}, {"member": "F₂", "note": "Its own record lists a doubt.", "r²SCAN+rVV10": 1.2, "CCSD(T) on a cluster": 1.36, "HSE06-D3(BJ)": 1.25, "rev-vdW-DF2": 1.16, "RPBE": 1.21, "ωB97M-V": 1.26}], "agreement": {"margin": 0.03, "all methods but CCSD(T) on a cluster and RPBE": {"on_each_member's_sign": {"agree": 3, "disagree": 0}, "on_each_pair's_order": {"agree": 1, "disagree": 1, "too_close_to_tell": 1}}, "all methods": {"on_each_member's_sign": {"agree": 3, "disagree": 0}, "on_each_pair's_order": {"agree": 0, "disagree": 1, "too_close_to_tell": 2}}, "HSE06-D3(BJ) against r²SCAN+rVV10": {"on_each_member's_sign": {"agree": 3, "disagree": 0}, "on_each_pair's_order": {"agree": 1, "disagree": 1, "too_close_to_tell": 1}, "mean_difference": 0.107, "mean_absolute_difference_as_percent_of_the_mean_size": 9.3, "mean_absolute_difference_in_changes_between_members_as_percent_of_their_mean_size": 130.0}, "rev-vdW-DF2 against r²SCAN+rVV10": {"on_each_member's_sign": {"agree": 3, "disagree": 0}, "on_each_pair's_order": {"agree": 1, "disagree": 0, "too_close_to_tell": 2}, "mean_difference": 0.00333, "mean_absolute_difference_as_percent_of_the_mean_size": 3.2, "mean_absolute_difference_in_changes_between_members_as_percent_of_their_mean_size": 100.0}, "ωB97M-V against r²SCAN+rVV10": {"on_each_member's_sign": {"agree": 3, "disagree": 0}, "on_each_pair's_order": {"agree": 2, "disagree": 0, "too_close_to_tell": 1}, "mean_difference": 0.0467, "mean_absolute_difference_as_percent_of_the_mean_size": 4.1, "mean_absolute_difference_in_changes_between_members_as_percent_of_their_mean_size": 40.0}, "CCSD(T) on a cluster against r²SCAN+rVV10": {"on_each_member's_sign": {"agree": 3, "disagree": 0}, "on_each_pair's_order": {"agree": 2, "disagree": 0, "too_close_to_tell": 1}, "mean_difference": 0.153, "mean_absolute_difference_as_percent_of_the_mean_size": 13.4, "mean_absolute_difference_in_changes_between_members_as_percent_of_their_mean_size": 40.0}, "RPBE against r²SCAN+rVV10": {"on_each_member's_sign": {"agree": 3, "disagree": 0}, "on_each_pair's_order": {"agree": 0, "disagree": 1, "too_close_to_tell": 2}, "mean_difference": 0.133, "mean_absolute_difference_as_percent_of_the_mean_size": 11.7, "mean_absolute_difference_in_changes_between_members_as_percent_of_their_mean_size": 300.0}}}, {"quantity": "the largest rise on the whole way from the reactants to the products, any desorption included, in eV", "methods_and_checks": ["Plane-wave PAW DFT on slabs in the DFT code, with no zero-point terms. A learned potential proposed the structures, r²SCAN+rVV10 converged them, and any other method is a single point on those. Where 17 saddles from the same search were set against experiments, mostly for small molecules on silicon and metals, r²SCAN+rVV10's energy from the gas was off by 0.38 eV on average (70% of their mean size), and too low in 16. Against seven measured activation energies of eliminations from silanes, halodisilanes and germanes in the gas, r²SCAN+rVV10 with zero-point terms was off by 0.18 eV on average (8%), and missed our mark on the changes between like reactions (0.28 eV off, or about 100% of their mean size). On those molecules ωB97M-V (7%) and CCSD(T) (5%) met our marks. The highest step of one atom's removal didn't predict the measured activation energies of eight whole etches of Si and SiO₂, and missed our mark. Three of those, all by halogens or their atoms, had a stage for which no path to a stable product was found, and the other five were off by 0.8 eV on average (about 80%). RPBE has no dispersion term, so can put a state that dispersion binds, as it does a large adsorbed molecule, far too high. The methods' agreement is therefore also counted without it. A value “on a cluster” is a hybrid's on the slab, corrected to the named method on a cluster that is cut from it, and so isn't independent of that hybrid's."], "members": [{"member": "(OH)₂", "note": "Its own record lists a doubt.", "r²SCAN+rVV10": 1.13, "CCSD(T) on a cluster": 1.26, "HSE06-D3(BJ)": 1.31, "rev-vdW-DF2": 1.19, "RPBE": 1.44, "ωB97M-V": 1.15}, {"member": "F(OH)", "note": "Its own record lists a doubt.", "r²SCAN+rVV10": 1.1, "CCSD(T) on a cluster": 1.27, "HSE06-D3(BJ)": 1.19, "rev-vdW-DF2": 1.09, "RPBE": 1.18, "ωB97M-V": 1.16}, {"member": "F₂", "note": "Its own record lists a doubt.", "r²SCAN+rVV10": 1.2, "CCSD(T) on a cluster": 1.36, "HSE06-D3(BJ)": 1.25, "rev-vdW-DF2": 1.16, "RPBE": 1.21, "ωB97M-V": 1.26}], "agreement": {"margin": 0.03, "all methods but CCSD(T) on a cluster and RPBE": {"on_each_member's_sign": {"agree": 3, "disagree": 0}, "on_each_pair's_order": {"agree": 1, "disagree": 1, "too_close_to_tell": 1}}, "all methods": {"on_each_member's_sign": {"agree": 3, "disagree": 0}, "on_each_pair's_order": {"agree": 0, "disagree": 1, "too_close_to_tell": 2}}, "HSE06-D3(BJ) against r²SCAN+rVV10": {"on_each_member's_sign": {"agree": 3, "disagree": 0}, "on_each_pair's_order": {"agree": 1, "disagree": 1, "too_close_to_tell": 1}, "mean_difference": 0.107, "mean_absolute_difference_as_percent_of_the_mean_size": 9.3, "mean_absolute_difference_in_changes_between_members_as_percent_of_their_mean_size": 130.0}, "rev-vdW-DF2 against r²SCAN+rVV10": {"on_each_member's_sign": {"agree": 3, "disagree": 0}, "on_each_pair's_order": {"agree": 1, "disagree": 0, "too_close_to_tell": 2}, "mean_difference": 0.00333, "mean_absolute_difference_as_percent_of_the_mean_size": 3.2, "mean_absolute_difference_in_changes_between_members_as_percent_of_their_mean_size": 100.0}, "ωB97M-V against r²SCAN+rVV10": {"on_each_member's_sign": {"agree": 3, "disagree": 0}, "on_each_pair's_order": {"agree": 2, "disagree": 0, "too_close_to_tell": 1}, "mean_difference": 0.0467, "mean_absolute_difference_as_percent_of_the_mean_size": 4.1, "mean_absolute_difference_in_changes_between_members_as_percent_of_their_mean_size": 40.0}, "CCSD(T) on a cluster against r²SCAN+rVV10": {"on_each_member's_sign": {"agree": 3, "disagree": 0}, "on_each_pair's_order": {"agree": 2, "disagree": 0, "too_close_to_tell": 1}, "mean_difference": 0.153, "mean_absolute_difference_as_percent_of_the_mean_size": 13.4, "mean_absolute_difference_in_changes_between_members_as_percent_of_their_mean_size": 40.0}, "RPBE against r²SCAN+rVV10": {"on_each_member's_sign": {"agree": 3, "disagree": 0}, "on_each_pair's_order": {"agree": 0, "disagree": 1, "too_close_to_tell": 2}, "mean_difference": 0.133, "mean_absolute_difference_as_percent_of_the_mean_size": 11.7, "mean_absolute_difference_in_changes_between_members_as_percent_of_their_mean_size": 300.0}}}, {"quantity": "the saddle's energy from the gas, in eV", "methods_and_checks": ["Plane-wave PAW DFT on slabs in the DFT code, with no zero-point terms. A learned potential proposed the structures, r²SCAN+rVV10 converged them, and any other method is a single point on those. Where 17 saddles from the same search were set against experiments, mostly for small molecules on silicon and metals, r²SCAN+rVV10's energy from the gas was off by 0.38 eV on average (70% of their mean size), and too low in 16. Against seven measured activation energies of eliminations from silanes, halodisilanes and germanes in the gas, r²SCAN+rVV10 with zero-point terms was off by 0.18 eV on average (8%), and missed our mark on the changes between like reactions (0.28 eV off, or about 100% of their mean size). On those molecules ωB97M-V (7%) and CCSD(T) (5%) met our marks. The highest step of one atom's removal didn't predict the measured activation energies of eight whole etches of Si and SiO₂, and missed our mark. Three of those, all by halogens or their atoms, had a stage for which no path to a stable product was found, and the other five were off by 0.8 eV on average (about 80%). RPBE has no dispersion term, so can put a state that dispersion binds, as it does a large adsorbed molecule, far too high. The methods' agreement is therefore also counted without it. A value “on a cluster” is a hybrid's on the slab, corrected to the named method on a cluster that is cut from it, and so isn't independent of that hybrid's."], "members": [{"member": "(OH)₂", "note": "Its own record lists a doubt.", "r²SCAN+rVV10": 0.35, "CCSD(T) on a cluster": 0.59, "HSE06-D3(BJ)": 0.57, "rev-vdW-DF2": 0.46, "RPBE": 0.98, "ωB97M-V": 0.45}, {"member": "F(OH)", "note": "Its own record lists a doubt.", "r²SCAN+rVV10": 0.31, "CCSD(T) on a cluster": 0.58, "HSE06-D3(BJ)": 0.53, "rev-vdW-DF2": 0.41, "RPBE": 0.89, "ωB97M-V": 0.44}, {"member": "F₂", "note": "Its own record lists a doubt.", "r²SCAN+rVV10": 0.44, "CCSD(T) on a cluster": 0.7, "HSE06-D3(BJ)": 0.58, "rev-vdW-DF2": 0.48, "RPBE": 0.84, "ωB97M-V": 0.58}], "agreement": {"margin": 0.03, "all methods but CCSD(T) on a cluster and RPBE": {"on_each_member's_sign": {"agree": 3, "disagree": 0}, "on_each_pair's_order": {"agree": 1, "disagree": 0, "too_close_to_tell": 2}}, "all methods": {"on_each_member's_sign": {"agree": 3, "disagree": 0}, "on_each_pair's_order": {"agree": 0, "disagree": 2, "too_close_to_tell": 1}}, "HSE06-D3(BJ) against r²SCAN+rVV10": {"on_each_member's_sign": {"agree": 3, "disagree": 0}, "on_each_pair's_order": {"agree": 2, "disagree": 0, "too_close_to_tell": 1}, "mean_difference": 0.193, "mean_absolute_difference_as_percent_of_the_mean_size": 52.7, "mean_absolute_difference_in_changes_between_members_as_percent_of_their_mean_size": 61.5}, "rev-vdW-DF2 against r²SCAN+rVV10": {"on_each_member's_sign": {"agree": 3, "disagree": 0}, "on_each_pair's_order": {"agree": 2, "disagree": 0, "too_close_to_tell": 1}, "mean_difference": 0.0833, "mean_absolute_difference_as_percent_of_the_mean_size": 22.7, "mean_absolute_difference_in_changes_between_members_as_percent_of_their_mean_size": 53.8}, "ωB97M-V against r²SCAN+rVV10": {"on_each_member's_sign": {"agree": 3, "disagree": 0}, "on_each_pair's_order": {"agree": 2, "disagree": 0, "too_close_to_tell": 1}, "mean_difference": 0.123, "mean_absolute_difference_as_percent_of_the_mean_size": 33.6, "mean_absolute_difference_in_changes_between_members_as_percent_of_their_mean_size": 30.8}, "CCSD(T) on a cluster against r²SCAN+rVV10": {"on_each_member's_sign": {"agree": 3, "disagree": 0}, "on_each_pair's_order": {"agree": 2, "disagree": 0, "too_close_to_tell": 1}, "mean_difference": 0.257, "mean_absolute_difference_as_percent_of_the_mean_size": 70.0, "mean_absolute_difference_in_changes_between_members_as_percent_of_their_mean_size": 23.1}, "RPBE against r²SCAN+rVV10": {"on_each_member's_sign": {"agree": 3, "disagree": 0}, "on_each_pair's_order": {"agree": 1, "disagree": 2}, "mean_difference": 0.537, "mean_absolute_difference_as_percent_of_the_mean_size": 146.4, "mean_absolute_difference_in_changes_between_members_as_percent_of_their_mean_size": 176.9}}}, {"quantity": "the adsorption energy, in eV", "methods_and_checks": ["Plane-wave PAW DFT on slabs in the DFT code, with no zero-point terms. A learned potential proposed the structures, r²SCAN+rVV10 converged them, and any other method is a single point on those. Where 17 saddles from the same search were set against experiments, mostly for small molecules on silicon and metals, r²SCAN+rVV10's energy from the gas was off by 0.38 eV on average (70% of their mean size), and too low in 16. Against seven measured activation energies of eliminations from silanes, halodisilanes and germanes in the gas, r²SCAN+rVV10 with zero-point terms was off by 0.18 eV on average (8%), and missed our mark on the changes between like reactions (0.28 eV off, or about 100% of their mean size). On those molecules ωB97M-V (7%) and CCSD(T) (5%) met our marks. The highest step of one atom's removal didn't predict the measured activation energies of eight whole etches of Si and SiO₂, and missed our mark. Three of those, all by halogens or their atoms, had a stage for which no path to a stable product was found, and the other five were off by 0.8 eV on average (about 80%). RPBE has no dispersion term, so can put a state that dispersion binds, as it does a large adsorbed molecule, far too high. The methods' agreement is therefore also counted without it. A value “on a cluster” is a hybrid's on the slab, corrected to the named method on a cluster that is cut from it, and so isn't independent of that hybrid's."], "members": [{"member": "(OH)₂", "note": "Its own record lists a doubt.", "r²SCAN+rVV10": -0.78, "CCSD(T) on a cluster": -0.68, "HSE06-D3(BJ)": -0.74, "rev-vdW-DF2": -0.74, "RPBE": -0.47, "ωB97M-V": -0.7}, {"member": "F(OH)", "note": "Its own record lists a doubt.", "r²SCAN+rVV10": -0.79, "CCSD(T) on a cluster": -0.69, "HSE06-D3(BJ)": -0.66, "rev-vdW-DF2": -0.68, "RPBE": -0.29, "ωB97M-V": -0.72}, {"member": "F₂", "note": "Its own record lists a doubt.", "r²SCAN+rVV10": -0.76, "CCSD(T) on a cluster": -0.66, "HSE06-D3(BJ)": -0.67, "rev-vdW-DF2": -0.68, "RPBE": -0.37, "ωB97M-V": -0.68}], "agreement": {"margin": 0.03, "all methods but CCSD(T) on a cluster and RPBE": {"on_each_member's_sign": {"agree": 3, "disagree": 0}, "on_each_pair's_order": {"agree": 0, "disagree": 0, "too_close_to_tell": 3}}, "all methods": {"on_each_member's_sign": {"agree": 3, "disagree": 0}, "on_each_pair's_order": {"agree": 0, "disagree": 1, "too_close_to_tell": 2}}, "HSE06-D3(BJ) against r²SCAN+rVV10": {"on_each_member's_sign": {"agree": 3, "disagree": 0}, "on_each_pair's_order": {"agree": 0, "disagree": 0, "too_close_to_tell": 3}, "mean_difference": 0.0867, "mean_absolute_difference_as_percent_of_the_mean_size": 11.2, "mean_absolute_difference_in_changes_between_members_as_percent_of_their_mean_size": null}, "rev-vdW-DF2 against r²SCAN+rVV10": {"on_each_member's_sign": {"agree": 3, "disagree": 0}, "on_each_pair's_order": {"agree": 0, "disagree": 0, "too_close_to_tell": 3}, "mean_difference": 0.0767, "mean_absolute_difference_as_percent_of_the_mean_size": 9.9, "mean_absolute_difference_in_changes_between_members_as_percent_of_their_mean_size": null}, "ωB97M-V against r²SCAN+rVV10": {"on_each_member's_sign": {"agree": 3, "disagree": 0}, "on_each_pair's_order": {"agree": 0, "disagree": 0, "too_close_to_tell": 3}, "mean_difference": 0.0767, "mean_absolute_difference_as_percent_of_the_mean_size": 9.9, "mean_absolute_difference_in_changes_between_members_as_percent_of_their_mean_size": null}, "CCSD(T) on a cluster against r²SCAN+rVV10": {"on_each_member's_sign": {"agree": 3, "disagree": 0}, "on_each_pair's_order": {"agree": 0, "disagree": 0, "too_close_to_tell": 3}, "mean_difference": 0.1, "mean_absolute_difference_as_percent_of_the_mean_size": 12.9, "mean_absolute_difference_in_changes_between_members_as_percent_of_their_mean_size": null}, "RPBE against r²SCAN+rVV10": {"on_each_member's_sign": {"agree": 3, "disagree": 0}, "on_each_pair's_order": {"agree": 0, "disagree": 0, "too_close_to_tell": 3}, "mean_difference": 0.4, "mean_absolute_difference_as_percent_of_the_mean_size": 51.5, "mean_absolute_difference_in_changes_between_members_as_percent_of_their_mean_size": null}}}, {"quantity": "the reaction energy, in eV", "methods_and_checks": ["Plane-wave PAW DFT on slabs in the DFT code, with no zero-point terms. A learned potential proposed the structures, r²SCAN+rVV10 converged them, and any other method is a single point on those. Where 17 saddles from the same search were set against experiments, mostly for small molecules on silicon and metals, r²SCAN+rVV10's energy from the gas was off by 0.38 eV on average (70% of their mean size), and too low in 16. Against seven measured activation energies of eliminations from silanes, halodisilanes and germanes in the gas, r²SCAN+rVV10 with zero-point terms was off by 0.18 eV on average (8%), and missed our mark on the changes between like reactions (0.28 eV off, or about 100% of their mean size). On those molecules ωB97M-V (7%) and CCSD(T) (5%) met our marks. The highest step of one atom's removal didn't predict the measured activation energies of eight whole etches of Si and SiO₂, and missed our mark. Three of those, all by halogens or their atoms, had a stage for which no path to a stable product was found, and the other five were off by 0.8 eV on average (about 80%). RPBE has no dispersion term, so can put a state that dispersion binds, as it does a large adsorbed molecule, far too high. The methods' agreement is therefore also counted without it. A value “on a cluster” is a hybrid's on the slab, corrected to the named method on a cluster that is cut from it, and so isn't independent of that hybrid's."], "members": [{"member": "(OH)₂", "note": "Its own record lists a doubt. It's to the lowest product found, which is at another bond or site than the path. The path's own is -0.58 eV in r²SCAN+rVV10.", "r²SCAN+rVV10": -0.83, "CCSD(T) on a cluster": -0.75, "HSE06-D3(BJ)": -0.73, "rev-vdW-DF2": -0.81, "RPBE": -0.79, "ωB97M-V": -0.76}, {"member": "F(OH)", "note": "Its own record lists a doubt. It's to the lowest product found, which is at another bond or site than the path. The path's own is -0.42 eV in r²SCAN+rVV10.", "r²SCAN+rVV10": -0.73, "CCSD(T) on a cluster": -0.65, "HSE06-D3(BJ)": -0.62, "rev-vdW-DF2": -0.68, "RPBE": -0.55, "ωB97M-V": -0.69}, {"member": "F₂", "note": "Its own record lists a doubt. It's to the lowest product found, which is at another bond or site than the path. The path's own is -0.31 eV in r²SCAN+rVV10.", "r²SCAN+rVV10": -0.53, "CCSD(T) on a cluster": -0.45, "HSE06-D3(BJ)": -0.48, "rev-vdW-DF2": -0.53, "RPBE": -0.58, "ωB97M-V": -0.48}], "agreement": {"margin": 0.03, "all methods but CCSD(T) on a cluster and RPBE": {"on_each_member's_sign": {"agree": 3, "disagree": 0}, "on_each_pair's_order": {"agree": 3, "disagree": 0}}, "all methods": {"on_each_member's_sign": {"agree": 3, "disagree": 0}, "on_each_pair's_order": {"agree": 2, "disagree": 0, "too_close_to_tell": 1}}, "HSE06-D3(BJ) against r²SCAN+rVV10": {"on_each_member's_sign": {"agree": 3, "disagree": 0}, "on_each_pair's_order": {"agree": 3, "disagree": 0}, "mean_difference": 0.0867, "mean_absolute_difference_as_percent_of_the_mean_size": 12.4, "mean_absolute_difference_in_changes_between_members_as_percent_of_their_mean_size": 20.0}, "rev-vdW-DF2 against r²SCAN+rVV10": {"on_each_member's_sign": {"agree": 3, "disagree": 0}, "on_each_pair's_order": {"agree": 3, "disagree": 0}, "mean_difference": 0.0233, "mean_absolute_difference_as_percent_of_the_mean_size": 3.3, "mean_absolute_difference_in_changes_between_members_as_percent_of_their_mean_size": 16.7}, "ωB97M-V against r²SCAN+rVV10": {"on_each_member's_sign": {"agree": 3, "disagree": 0}, "on_each_pair's_order": {"agree": 3, "disagree": 0}, "mean_difference": 0.0533, "mean_absolute_difference_as_percent_of_the_mean_size": 7.7, "mean_absolute_difference_in_changes_between_members_as_percent_of_their_mean_size": 10.0}, "CCSD(T) on a cluster against r²SCAN+rVV10": {"on_each_member's_sign": {"agree": 3, "disagree": 0}, "on_each_pair's_order": {"agree": 3, "disagree": 0}, "mean_difference": 0.08, "mean_absolute_difference_as_percent_of_the_mean_size": 11.5, "mean_absolute_difference_in_changes_between_members_as_percent_of_their_mean_size": 0.0}, "RPBE against r²SCAN+rVV10": {"on_each_member's_sign": {"agree": 3, "disagree": 0}, "on_each_pair's_order": {"agree": 2, "disagree": 0, "too_close_to_tell": 1}, "mean_difference": 0.0567, "mean_absolute_difference_as_percent_of_the_mean_size": 12.9, "mean_absolute_difference_in_changes_between_members_as_percent_of_their_mean_size": 76.7}}}]}